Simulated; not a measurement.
{"what": "The passage of one O₂ molecule from the gas through graphene with a six-atom hole (one ring) whose 6 rim atoms are replaced by N.", "series": ["Gases through graphene with a six-atom hole (one ring) whose 6 rim atoms are replaced by N (the gas changes)", "O₂ through openings in graphene (the opening changes)"], "method": "Plane-wave PAW DFT in VASP 6.6.1, with Gaussian smearing of 0.05 eV, and a correction of the energy for the cell's dipole. Structures, and every value that names no other method, are from r²SCAN+rVV10 on a shifted 2×2 k-mesh, at its own lattice constant. Structures, paths and vibrations are on quicker settings (450 eV, coarser grids and softer datasets), and the values under energies are single points at 500 eV. At each minimum and top the next lower total moment was tried too. So was the next higher, if the free guest and the empty sheet have that much, if moments were opposed, or if the gap for turning a spin was under 1.2 eV. Where a low-lying state had two or more unpaired electrons on separate atoms, one start with those opposed was tried as well. The values of HSE06+D3(BJ), rev-vdW-DF2, RPBE+D3(0) are single points at those structures, from r²SCAN+rVV10's lowest spin state and any of another total within 0.4 eV, and not their own minima or saddles. D3 is added by the library dftd3, with no three-body term. Each value under energies includes the change that r²SCAN+rVV10 gave on a shifted 4×4 k-mesh. The periodic cell is neutral, with one guest, and the sheet free-standing, with no substrate or field. Spin is collinear, with no spin–orbit coupling. Energies are static, with no zero-point or thermal terms, except where they say so.", "search": "The learned potential PET-MAD-S 1.6 proposed the structures. It relaxed the gas from 36 random places and turns within the sheet, each at a fixed height and within 3.0 Å of the defect's middle, and from ten above it. From 2 of the lowest of those in which the gas and the sheet stayed whole, it pulled the gas out to both sides, which gave 2 whole ways through. r²SCAN+rVV10 followed the lowest 2 unlike ones from end to end, by our own optimiser: each image was relaxed across the path, with a spring to its proposed place, and the saddles of any highest humps were then converged with no spring. A saddle's order was tested only in the gas's own vibrations. Minima were relaxed in r²SCAN+rVV10 with every atom free and the cell fixed. No way was tried on which the gas comes out in pieces or changes atoms with the sheet, and reactions weren't searched for, so a lower route or minimum may exist.", "lab_check": "This kind missed four of its five marks against measurements, in r²SCAN+rVV10, one of them only for want of two rates. The barriers out of bilayer silica's cage for Ar, Kr and Xe are 1% under, 11% over and 22% over those that we infer from release temperatures on Ru (Zhong et al., Adv. Funct. Mater. 29, 1806583), so their rise from Ar to Xe is 57% too steep. Ten wells on graphene are 19% deeper in all than values scaled from graphite's, and neon's twice as deep. Three wells' heights are within 4%. Of twelve measured limits on rates through perfect sheets, ten are met, and for two we have no rate. We found no measured barrier for a known vacancy, boundary or hole, so those are unchecked.", "known_errors": "The search can miss a lower path or minimum. Eight random cases were searched again, harder and from another seed: seven gave the same within 2 meV, and one a top 16% higher. In cells 1.8 times as large, three cases on graphene and h-BN had tops and wells within 7%. The other functionals are at the main one's lattice constant, so part of their spread is strain. In graphene and h-BN, RPBE gains about 0.8 eV for each Å by which the sheet's bonds lengthen in all, which can be most of a low barrier, and rev-vdW-DF2 a third of that. On the chalcogenides that turns the relaxations' noise into up to 0.01 eV, or all of helium's well. ", "definitions": "Energies count from the free, relaxed gas and the empty sheet, unless they say otherwise. The path runs from above the sheet to below it. A height is that of the gas's centre of mass over the sheet's middle plane, as that lies about the opening. A well is a minimum in which the gas is whole, and none of its atoms lies within 1.2 times their covalent radii's sum of one of the sheet's. A minimum that fails that test counts as bonded, but for a noble gas's. The energy that is simply called the well's is that of the lowest before the path's first hump, or where the faces are alike, of any deeper one after its last, whose mirror image would come first. One within the opening is any between the first and last humps, and can lie outside the sheet. The contacts are the shortest, and the tightest for the atoms' covalent radii, and needn't be whole shells. An element's widening is the mean move, away from the gas and within the sheet's plane, of its atom that is nearest to the gas and any up to 0.3 Å further. A tilt is the angle of the molecule's axis from the upward normal.", "empty_sheet": {"cell": "C60N6", "lattice_constant_A": 2.456, "faces_are_alike": true, "widest_straight_channel_radius_to_the_nuclei_A": 2.84, "buckling_A": 0.0, "cell_moment_muB": 0, "about": "It was relaxed from the lowest form that an earlier search, in our DFT code, had found from starts near the plain cut. One whose atoms have hopped to other sites could be lower.", "largest_move_as_the_opening_relaxed_A": 0.07}, "free_gas": {"bonds_A": ["O–O 1.223"], "moment_muB": {"r²SCAN+rVV10": 2.0, "HSE06+D3(BJ)": 2.0, "rev-vdW-DF2": 2.0, "RPBE+D3(0)": 2.0}}, "outcome": "The search met a minimum in which the gas has broken, 0.10 eV over the free gas in r²SCAN+rVV10, which includes any change in the sheet's own form. The barrier to that wasn't calculated.", "energies": {"top_over_the_free_gas_eV": {"r²SCAN+rVV10": 0.045, "HSE06+D3(BJ)": 0.158, "rev-vdW-DF2": 0.138, "RPBE+D3(0)": 0.254}, "well_over_the_free_gas_eV": {"r²SCAN+rVV10": -0.153, "HSE06+D3(BJ)": -0.119, "rev-vdW-DF2": -0.139, "RPBE+D3(0)": -0.116}, "bonded_minimum_over_the_free_gas_eV": {"r²SCAN+rVV10": 0.101, "HSE06+D3(BJ)": 0.388, "rev-vdW-DF2": -0.173, "RPBE+D3(0)": 0.256}, "top_over_the_well_eV": {"r²SCAN+rVV10": 0.198, "HSE06+D3(BJ)": 0.277, "rev-vdW-DF2": 0.276, "RPBE+D3(0)": 0.37}}, "agreement": {"top_over_the_free_gas": "The 4 functionals span 0.21 eV (464% of r²SCAN+rVV10's value), and agree on the sign.", "well_over_the_free_gas": "The 4 functionals span 0.037 eV (24% of r²SCAN+rVV10's value), and agree on the sign."}, "the_gas's_vibrations_per_cm": {"about": "Harmonic, with the sheet held still, and negative where imaginary. Those under about 100 are within the noise.", "free": [1645], "at_the_top": [154, 156, 186, 188, 1666], "along_the_path": -34}, "what_zero_point_energy_would_add_to_the_top_eV": 0.044, "rates": {"about": "Passages a second through one opening, from the gas at 1 bar, by harmonic transition-state theory with no tunnelling: the prefactor times exp(−top/kT). The prefactor has the ideal gas's free energy, and its vibrations and zero-point energy, free and at the top, with the sheet held still and soft or imaginary modes taken as at least 50 cm⁻¹. It counts one saddle, however many alike there are, and assumes that the opening is empty, so it's rough, by a factor of ten or more. A method whose rate would exceed that at which the gas arrives at the channel is left out.", "at_25_C": {"the_gas's_entropy_J_per_mol_K": 205, "log10_of_arrivals_per_s": 8.8, "log10_of_the_prefactor_per_s": 4.3, "log10_of_the_rate_per_s": {"r²SCAN+rVV10": 3.6, "HSE06+D3(BJ)": 1.7, "rev-vdW-DF2": 2.0, "RPBE+D3(0)": 0.0}, "spread_in_decades": 3.5}, "at_400_C": {"the_gas's_entropy_J_per_mol_K": 230, "log10_of_arrivals_per_s": 8.7, "log10_of_the_prefactor_per_s": 4.9, "log10_of_the_rate_per_s": {"r²SCAN+rVV10": 4.6, "HSE06+D3(BJ)": 3.7, "rev-vdW-DF2": 3.9, "RPBE+D3(0)": 3.0}, "spread_in_decades": 1.6}}, "well_before_the_top": {"height_A": 2.16, "from_the_axis_A": 0.05, "tilt_degrees": 88, "own_bonds_A": ["O–O 1.223"], "closest_contacts_A": ["O to N 3.11", "O to N 3.12", "O to N 3.33", "O to N 3.38", "O to N 3.38", "O to N 3.41"], "bader_charge_e": -0.02, "largest_move_of_a_sheet_atom_A": 0.02, "cell_moment_muB": {"r²SCAN+rVV10": 2.0, "HSE06+D3(BJ)": 2.0, "rev-vdW-DF2": 2.0, "RPBE+D3(0)": 2.0}}, "bonded_minimum": {"height_A": 0.0, "from_the_axis_A": 1.55, "tilt_degrees": 42, "own_bonds_A": ["O–O 2.397"], "closest_contacts_A": ["O to N 1.26", "O to N 1.26"], "bader_charge_e": -0.88, "largest_move_of_a_sheet_atom_A": 0.37, "cell_moment_muB": 0}, "top_of_the_path": {"height_A": -0.01, "from_the_axis_A": 0.0, "tilt_degrees": 0, "own_bonds_A": ["O–O 1.213"], "closest_contacts_A": ["O to N 2.91", "O to N 2.91", "O to N 2.91", "O to N 2.91", "O to N 2.91", "O to N 2.91"], "bader_charge_e": 0.0, "widening_A": {"N": 0.01}, "largest_move_of_a_sheet_atom_A": 0.01, "cell_moment_muB": {"r²SCAN+rVV10": 2.0, "HSE06+D3(BJ)": 2.0, "rev-vdW-DF2": 2.0, "RPBE+D3(0)": 2.0}, "energy_of_deforming_the_sheet_alone_eV": 0.0}, "path": {"about": "In r²SCAN+rVV10 on the quicker settings and the coarser mesh, with the smearing's entropy. Here energies count from the first image, in which the gas is already near the sheet, at about -0.08 eV from the free gas. The images include the saddles that were climbed. The others are only roughly relaxed, on springs, and can lie a few per cent over those. Of two humps that mirror each other only one was climbed.", "images_height_A": [3.37, 2.99, 2.62, 2.26, 1.96, 1.88, 1.69, 1.39, 1.06, 0.73, 0.4, -0.05, -0.01, -0.72, -1.08, -1.41, -1.68, -1.84, -1.95, -2.25, -2.61, -2.99, -3.37], "images_eV": [0.0, -0.03, -0.05, -0.04, 0.0, -0.03, -0.04, 0.01, 0.09, 0.13, 0.13, 0.14, 0.14, 0.13, 0.07, 0.0, -0.03, -0.01, 0.01, -0.04, -0.05, -0.03, 0.0], "images_tilt_degrees": [81, 79, 82, 87, 89, 79, 68, 50, 33, 18, 6, 0, 0, 17, 30, 48, 67, 82, 88, 88, 88, 88, 88], "images_cell_moment_muB": [2.0, 2.0, 2.0, 2.0, 2.0, 2.0, 2.0, 2.0, 2.0, 2.0, 2.0, 2.0, 2.0, 2.0, 2.0, 2.0, 2.0, 2.0, 2.0, 2.0, 2.0, 2.0, 2.0], "saddles": [{"height_A": -0.05, "eV": 0.14}, {"height_A": -0.01, "eV": 0.14}], "other_paths_tops_eV": [0.14]}, "structures": {"about": "Cartesian positions in Å, from r²SCAN+rVV10, of the guest and then of 24 of the sheet's atoms about its way.", "cell": [[14.737, 0.0, 0.0], [-7.368, 12.762, 0.0], [0.0, 0.0, 14.0]], "empty": ["C -1.17 3.50 0.00", "N 0.00 2.84 0.00", "C 2.45 -2.76 0.00", "C 3.67 -3.53 0.00", "N 2.46 -1.42 0.00", "N 2.46 1.42 0.00", "C 3.62 0.74 0.00", "C 1.17 3.50 0.00", "C 2.45 2.76 0.00", "C 3.62 -0.74 0.00", "C 4.89 -1.41 0.00", "C 4.89 1.41 0.00", "C 3.67 3.53 0.00", "C -3.62 0.74 0.00", "C -1.22 -4.94 0.00", "C -2.45 -2.76 0.00", "C -1.17 -3.50 0.00", "C -3.62 -0.74 0.00", "N -2.46 -1.42 0.00", "N -2.46 1.42 0.00", "C -2.45 2.76 0.00", "C 1.22 -4.94 0.00", "N 0.00 -2.84 0.00", "C 1.17 -3.50 0.00"], "well_before_the_top": ["O -0.56 -0.32 2.18", "O 0.47 0.33 2.13", "C -1.17 3.50 0.00", "N 0.00 2.84 -0.01", "C 2.45 -2.76 0.00", "C 3.67 -3.53 0.00", "N 2.46 -1.42 -0.01", "N 2.46 1.42 -0.01", "C 3.62 0.74 -0.01", "C 1.17 3.50 0.00", "C 2.45 2.76 -0.01", "C 3.62 -0.74 -0.01", "C 4.89 -1.41 0.00", "C 4.89 1.41 0.00", "C 3.67 3.53 0.00", "C -3.62 0.74 0.00", "C -1.22 -4.94 0.00", "C -2.45 -2.76 -0.01", "C -1.17 -3.50 -0.01", "C -3.62 -0.74 -0.01", "N -2.46 -1.42 -0.02", "N -2.46 1.42 0.00", "C -2.45 2.76 0.00", "C 1.22 -4.94 0.00", "N 0.00 -2.84 -0.01", "C 1.17 -3.50 0.00"], "bonded_minimum": ["O -0.08 1.74 0.89", "O -1.47 0.94 -0.90", "C -1.22 3.54 0.04", "N -0.02 2.88 0.36", "C 2.45 -2.76 0.01", "C 3.66 -3.52 0.00", "N 2.46 -1.42 0.02", "N 2.48 1.41 0.10", "C 3.63 0.74 0.06", "C 1.22 3.52 0.15", "C 2.47 2.76 0.12", "C 3.62 -0.74 0.03", "C 4.89 -1.41 0.01", "C 4.90 1.41 0.05", "C 3.68 3.53 0.07", "C -3.65 0.70 -0.15", "C -1.22 -4.94 -0.01", "C -2.46 -2.77 -0.06", "C -1.17 -3.51 -0.03", "C -3.62 -0.76 -0.12", "N -2.46 -1.44 -0.10", "N -2.49 1.46 -0.37", "C -2.45 2.82 -0.04", "C 1.22 -4.94 0.00", "N 0.00 -2.84 -0.02", "C 1.16 -3.50 -0.01"], "top_of_the_path": ["O 0.00 0.00 -0.62", "O 0.00 0.00 0.60", "C -1.17 3.51 0.00", "N 0.00 2.85 0.00", "C 2.46 -2.77 0.00", "C 3.67 -3.53 0.00", "N 2.47 -1.42 0.00", "N 2.47 1.42 0.00", "C 3.62 0.74 0.00", "C 1.17 3.51 0.00", "C 2.46 2.77 0.00", "C 3.62 -0.74 0.00", "C 4.89 -1.41 0.00", "C 4.89 1.41 0.00", "C 3.67 3.53 0.00", "C -3.62 0.74 0.00", "C -1.22 -4.94 0.00", "C -2.46 -2.77 0.00", "C -1.17 -3.51 0.00", "C -3.62 -0.74 0.00", "N -2.47 -1.42 0.00", "N -2.47 1.42 0.00", "C -2.46 2.77 0.00", "C 1.22 -4.94 0.00", "N 0.00 -2.85 0.00", "C 1.17 -3.51 0.00"]}, "run_times": ["r²SCAN+rVV10 relaxations of the perfect sheet's unit in VASP, at eight lattice constants (2 atoms): 292 s on 8 vCPUs (AMD EPYC).", "r²SCAN+rVV10 relaxation in VASP, with any trials of other spin states, 7 runs (66 to 68 atoms): 354 to 2,463 s each on 16 vCPUs (AMD EPYC, Intel Xeon).", "r²SCAN+rVV10 relaxation in VASP, with any trials of other spin states (2 atoms): 500 s on 8 vCPUs (AMD EPYC).", "a search for resting places and paths, by the learned potential PET-MAD-S 1.6 (68 atoms): 372 s on 8 vCPUs (Intel Xeon).", "r²SCAN+rVV10 relaxation of one image across its path, in VASP, 56 runs (68 atoms): 518 to 4,689 s each on 16 vCPUs (AMD EPYC, Intel Xeon).", "r²SCAN+rVV10 search for a saddle in VASP, with the guest's vibrations and any trials of other spin states there, 4 runs (68 atoms): 3,057 to 7,971 s each on 16 vCPUs (AMD EPYC, Intel Xeon).", "r²SCAN+rVV10 search for the lowest crossing of two spin states, in VASP (68 atoms): 12,499 s on 16 vCPUs (AMD EPYC).", "single points in VASP, with any trials of other spin states, by r²SCAN+rVV10, rev-vdW-DF2, RPBE+D3(0), 4 runs (66 to 68 atoms): 1,938 to 8,944 s each on 16 vCPUs (AMD EPYC, Intel Xeon).", "single points in VASP, with any trials of other spin states, by r²SCAN+rVV10, HSE06+D3(BJ), 4 runs (66 to 68 atoms): 1,543 to 4,149 s each on 32 vCPUs (AMD EPYC, Intel Xeon).", "single points in VASP, with any trials of other spin states, by r²SCAN+rVV10 (66 atoms): 563 s on 16 vCPUs (AMD EPYC).", "the guest's vibrations by finite differences, in r²SCAN+rVV10, in VASP (2 atoms): 1,235 s on 8 vCPUs (AMD EPYC).", "single points in VASP, with any trials of other spin states, by r²SCAN+rVV10, rev-vdW-DF2, RPBE+D3(0) (2 atoms): 596 s on 8 vCPUs (AMD EPYC).", "single points in VASP, with any trials of other spin states, by r²SCAN+rVV10, HSE06+D3(BJ) (2 atoms): 380 s on 8 vCPUs (AMD EPYC).", "single points in VASP, with any trials of other spin states, by r²SCAN+rVV10 (2 atoms): 155 s on 8 vCPUs (AMD EPYC)."]}